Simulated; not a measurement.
{"formula": "ZnMoO4", "space_group": "P-1", "property": "the electronic and static permittivities, Born charges and optical vibrations at Γ", "method": {"name": "the dielectric response, starting from the crystal as relaxed in PBEsol", "program": "our DFT code", "run_in": "PBEsol", "as_run": ["Our DFT code calculated the response to a field and the vibrations at Γ by perturbation theory in PBEsol, for the relaxed crystal."], "by_quantity": ["birefringence: PBEsol, of the electrons alone, at long wavelengths; in size", "refractive index: PBEsol, of the electrons alone, at long wavelengths"], "in_general": "Perturbation theory gives the electronic permittivity and, except in most magnets, the Born charges. Where it can't take the ground state's functional, another stands in. Harmonic vibrations give the ions' part. Against measurements, r²SCAN's electronic permittivity was typically 5% off (HSE06's 2%), at worst 31% high or 66% low, and the top frequency 3%. Across 120 crystals, r²SCAN's static permittivity was typically 4% off below 20, and 21% above. Our DFT code gives the electrons' response and force constants. A repeat uses VASP. Our own scripts take slopes where runs give only forces or Berry phases, impose symmetry and sum rules, find the modes, and apply Gonze and Lee's formulas."}, "notes": ["Our DFT code calculated the response to a field and the vibrations at Γ by perturbation theory in PBEsol, for the relaxed crystal."], "values": {"electronic_permittivity": 3.81, "static_permittivity": 9.1, "refractive_index": 1.951, "birefringence": 0.074, "lowest_optical_vibration_at_Γ_in_cm⁻¹": 52, "highest_vibration_at_Γ_without_the_longitudinal_shift_in_cm⁻¹": 982, "highest_vibration_at_Γ_with_the_longitudinal_shift_in_cm⁻¹": 991}, "structure": {"cell": {"a": 6.971, "b": 8.31, "c": 9.722, "alpha": 96.49, "beta": 107.18, "gamma": 101.89}, "sites": [["Zn", "2i", 0.0318, 0.1158, 0.2887], ["Zn", "2i", 0.2536, 0.6943, 0.9101], ["Zn", "2i", 0.4666, 0.3034, 0.5131], ["Mo", "2i", 0.0218, 0.2953, 0.6246], ["Mo", "2i", 0.3019, 0.3938, 0.1619], ["Mo", "2i", 0.4939, 0.0145, 0.2432], ["O", "2i", 0.0222, 0.1221, 0.7147], ["O", "2i", 0.0472, 0.2681, 0.143], ["O", "2i", 0.1435, 0.2709, 0.485], ["O", "2i", 0.1507, 0.4806, 0.7526], ["O", "2i", 0.236, 0.7036, 0.4625], ["O", "2i", 0.2607, 0.5573, 0.0701], ["O", "2i", 0.263, 0.8664, 0.7629], ["O", "2i", 0.3397, 0.9026, 0.0713], ["O", "2i", 0.349, 0.1413, 0.3168], ["O", "2i", 0.4429, 0.2825, 0.0818], ["O", "2i", 0.4466, 0.4797, 0.3509], ["O", "2i", 0.4508, 0.1293, 0.6439]], "relaxed_in": "PBEsol", "starting_structure": "a measured one from the Crystallography Open Database"}, "notes_on_the_results": {"notes": ["Electronic permittivity ε∞, with the ions held: principal values of 3.65, 3.83 and 3.94, with a mean of 3.81. Well below the gap and above the vibrations, the mean gives a refractive index of 1.951, and the birefringence is 0.074.", "Born charges in e, as means over directions, with their range over an element's sites: Zn +2.59 to +3.14, Mo +3.62 to +4.09, O −2.00 to −1.44.", "Static permittivity, with the ions free and the cell held: principal values of 7.88, 9.65 and 9.81, with a mean of 9.12. Of the 5.31 that the ions add to the mean, 0.56 comes from the vibration at 152 cm⁻¹ (kinetic energy 51% O and 45% Zn) and 0.45 from that at 153 cm⁻¹ (50% Zn, 36% O and 15% Mo). The lowest vibration that adds 0.1 or more is at 103 cm⁻¹ (55% O, 28% Mo and 17% Zn), and adds 0.11. The polar vibrations' mean frequency, weighted by what each adds and taken over inverse squares, is 175 cm⁻¹. That leaves out those under 74 cm⁻¹, which together add only 0.08.", "Optical vibrations at Γ, without the longitudinal shift, run from 52 to 982 cm⁻¹, and number 105. The lowest one's kinetic energy is 41% Mo, 37% O and 22% Zn, and the highest one's 89% O and 11% Mo. With the field that a long polar wave brings, the highest frequency in any direction is 991 cm⁻¹."]}, "run_times": {"this_calculation": ["Our DFT code, PBEsol DFPT Γ-point phonons, permittivity and Born charges with their ground state (36 atoms, 24 k-points, further k-points of its own for the field's response): 1.8 min on 16 vCPUs (AMD EPYC)."]}}